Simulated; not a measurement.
{"material": "amorphous Ti₀.₆Si₀.₄O₁.₇₁N₀.₁₉ on 4H-SiC", "family": "amorphous insulators on GaN and silicon carbide", "design": {"channel": "4H-SiC", "host": "Ti", "guest": "Si", "share": 0.4, "nitrogen": 0.1}, "what": "one cell of amorphous Ti₀.₆Si₀.₄O₁.₇₁N₀.₁₉", "formula": "Ti23N8O64Si15", "method": "Quenched from the melt with the learned potential PET-MAD, which also gave the vibrations, and relaxed with its cell in r²SCAN (our DFT code). The gap with vibrations is from one snapshot, so its difference from the gap at rest is noisy. A gap is at Γ. It passes over one filled level for every 20 anions, and up to as many empty ones that are spread over fewer than ten atoms. The optical permittivity is from r²SCAN in VASP.", "check_against_measurements": {"summary": "Barriers for holes were compared with 18 photoemission values from three groups, mostly of simple oxides on GaN. A change of insulator within one group's values was 0.63 eV off, against 1.03 eV for predicting no change, but among the metal oxides alone it was hardly better than predicting no change. Barriers for electrons failed the same check (1.6 eV off, no better than no change), and oxynitrides, the interface's own dipole and the other properties are unchecked.", "properties": {"barrier for holes": {"bar": "missed, with an error in a change of 0.63 eV, where 0.5 was allowed and predicting no change gives 1.03", "least_change_taken_as_resolved": "0.65 eV"}}, "failed": {"barrier for electrons": "an error in a change of 1.63 eV, against a bar of 0.50 and 1.60 for predicting no change"}}, "known_limit": "Against 12 measured cases on GaN and SiC, ten of this method's conduction edges were within about 0.8 eV, as often high as low. MgO's was about 3 eV too low, and that of an oxide of Al and Ti 1.5 eV too high. So a change in the barrier for electrons between insulators was no better than predicting none.", "caveats": ["By our own rule, a cell is partly crystallised if its cations' strongest Bragg peak is over half a perfect crystal's. Glassy ones have 0.15 to 0.4 of it, and some lie between.", "The hybrid's gaps of these glasses can miss those of real films by about 2 eV either way. Silica's is 9.9 eV against a measured 8.9 (Afanas'ev and Stesmans, 2000), and MgO's barriers on GaN are 2.3 eV for holes and 0.1 for electrons, against a measured 1.2 and 2.8 (Supardan and colleagues, 2019)."], "quench_ps": 13.8, "partly_crystallised": false, "density_g_cm3": 2.861, "optical_permittivity_zz": 3.578, "gap_ev": {"r2scan": 3.303, "hse06": 4.409, "dielectric_dependent_pbe0": 5.359, "dielectric_dependent_pbe0_with_vibrations": 5.272}, "cations": {"Si": {"anions_around": 4.0, "median_bond_angstrom": 1.624}, "Ti": {"anions_around": 4.913, "median_bond_angstrom": 1.881}}, "largest_force_left_ev_angstrom": 0.067, "structure_from_learned_potential": {"lattice_angstrom": [[11.581, 0.0, 0.0], [0.0, 11.581, 0.0], [0.0, 0.0, 11.581]], "sites_fractional": [["O", 0.6894, 0.3489, 0.1824], ["O", 0.4454, 0.394, 0.7088], ["O", 0.3587, 0.7702, 0.9127], ["O", 0.7298, 0.0012, 0.9135], ["O", 0.7966, 0.0728, 0.7323], ["Si", 0.0616, 0.6353, 0.0582], ["O", 0.1246, 0.3234, 0.987], ["O", 0.564, 0.8008, 0.798], ["O", 0.3883, 0.4911, 0.5171], ["Ti", 0.8265, 0.2539, 0.2046], ["N", 0.7063, 0.2057, 0.0046], ["Si", 0.4672, 0.7561, 0.5273], ["O", 0.931, 0.3065, 0.1026], ["O", 0.1984, 0.8255, 0.3118], ["Ti", 0.1581, 0.1687, 0.6009], ["O", 0.7718, 0.1916, 0.542], ["Si", 0.66, 0.3409, 0.0403], ["Ti", 0.6224, 0.7051, 0.9058], ["Si", 0.3002, 0.0986, 0.3528], ["Ti", 0.059, 0.0186, 0.8921], ["Ti", 0.137, 0.6345, 0.7738], ["O", 0.2018, 0.7684, 0.709], ["O", 0.022, 0.1676, 0.5212], ["Ti", 0.4091, 0.8104, 0.7709], ["O", 0.1942, 0.9291, 0.1095], ["O", 0.5986, 0.5249, 0.6049], ["O", 0.142, 0.2376, 0.7384], ["O", 0.7986, 0.617, 0.5595], ["O", 0.6731, 0.5045, 0.3938], ["O", 0.7363, 0.9577, 0.5588], ["O", 0.1754, 0.04, 0.3764], ["Si", 0.8704, 0.8058, 0.0173], ["O", 0.1561, 0.6972, 0.1359], ["O", 0.2345, 0.3037, 0.5618], ["N", 0.0128, 0.9692, 0.7419], ["O", 0.0454, 0.5038, 0.1004], ["Ti", 0.2747, 0.3453, 0.0076], ["Ti", 0.8471, 0.948, 0.2518], ["Ti", 0.6077, 0.0615, 0.9917], ["O", 0.5547, 0.5657, 0.8686], ["O", 0.4791, 0.8942, 0.5502], ["O", 0.0686, 0.8687, 0.4943], ["O", 0.4137, 0.6974, 0.6495], ["O", 0.845, 0.7751, 0.7177], ["O", 0.3924, 0.9655, 0.7521], ["Ti", 0.8039, 0.1629, 0.8773], ["O", 0.9494, 0.4359, 0.9077], ["Ti", 0.5932, 0.3714, 0.3423], ["O", 0.355, 0.1656, 0.6905], ["O", 0.7718, 0.7508, 0.9334], ["O", 0.4685, 0.4245, 0.2835], ["N", 0.206, 0.503, 0.6958], ["O", 0.582, 0.9995, 0.3664], ["Ti", 0.4658, 0.4393, 0.8749], ["Si", 0.4987, 0.43, 0.5817], ["N", 0.4319, 0.9703, 0.0095], ["Ti", 0.2701, 0.3387, 0.7128], ["Ti", 0.3665, 0.1125, 0.8445], ["Si", 0.818, 0.4345, 0.8601], ["O", 0.7959, 0.308, 0.8036], ["O", 0.7346, 0.4422, 0.974], ["O", 0.3341, 0.2804, 0.8633], ["Ti", 0.9026, 0.2636, 0.4937], ["Ti", 0.3113, 0.0394, 0.0853], ["O", 0.9969, 0.9311, 0.2872], ["Ti", 0.1178, 0.8953, 0.6409], ["O", 0.5262, 0.3649, 0.0063], ["N", 0.0047, 0.6093, 0.6816], ["O", 0.5516, 0.7605, 0.0322], ["Ti", 0.0742, 0.492, 0.589], ["Si", 0.6707, 0.5932, 0.5032], ["O", 0.3393, 0.208, 0.0813], ["O", 0.3318, 0.4838, 0.9286], ["Si", 0.2263, 0.809, 0.1765], ["O", 0.1528, 0.5705, 0.4793], ["O", 0.547, 0.3337, 0.4937], ["O", 0.1008, 0.64, 0.9237], ["Ti", 0.376, 0.2996, 0.2239], ["Si", 0.4252, 0.8229, 0.0291], ["Ti", 0.4354, 0.0501, 0.6052], ["Si", 0.0099, 0.3914, 0.0259], ["Si", 0.8591, 0.6383, 0.6844], ["Si", 0.1089, 0.9159, 0.3687], ["O", 0.5273, 0.2138, 0.2797], ["O", 0.9396, 0.6997, 0.0743], ["O", 0.7997, 0.5488, 0.779], ["O", 0.87, 0.3047, 0.344], ["Si", 0.5245, 0.0716, 0.2608], ["O", 0.2201, 0.0626, 0.9196], ["N", 0.6013, 0.723, 0.4809], ["Ti", 0.8607, 0.9127, 0.7956], ["O", 0.5149, 0.1352, 0.8809], ["N", 0.379, 0.0409, 0.2428], ["O", 0.3566, 0.7164, 0.4495], ["O", 0.2751, 0.2349, 0.3224], ["Si", 0.7191, 0.0849, 0.6147], ["O", 0.2927, 0.4075, 0.1497], ["O", 0.211, 0.0121, 0.6143], ["O", 0.5807, 0.1017, 0.6297], ["O", 0.8232, 0.1032, 0.2371], ["Ti", 0.6531, 0.885, 0.4481], ["O", 0.3612, 0.7833, 0.1472], ["O", 0.602, 0.0405, 0.1491], ["Ti", 0.2925, 0.6063, 0.5432], ["O", 0.3761, 0.0986, 0.4701], ["O", 0.9544, 0.3915, 0.5651], ["O", 0.9532, 0.1334, 0.9168], ["O", 0.7703, 0.8574, 0.3521], ["O", 0.8124, 0.8805, 0.1183], ["N", 0.9529, 0.8935, 0.9322]]}, "structure_after_r2scan": {"lattice_angstrom": [[11.6, -0.195, -0.317], [-0.195, 11.276, 0.198], [-0.317, 0.198, 11.809]], "sites_fractional": [["O", 0.6892, 0.3836, 0.1822], ["O", 0.4887, 0.3863, 0.7303], ["O", 0.3657, 0.7801, 0.9026], ["O", 0.6855, 0.0218, 0.9435], ["O", 0.7883, 0.0485, 0.7606], ["Si", 0.0683, 0.6329, 0.0286], ["O", 0.1295, 0.3184, 0.0206], ["O", 0.5519, 0.8313, 0.7789], ["O", 0.3819, 0.4186, 0.5488], ["Ti", 0.8034, 0.2458, 0.195], ["N", 0.7084, 0.2233, 0.0397], ["Si", 0.4586, 0.7472, 0.5385], ["O", 0.9318, 0.3137, 0.1395], ["O", 0.2184, 0.8132, 0.2952], ["Ti", 0.074, 0.1234, 0.6226], ["O", 0.7641, 0.1924, 0.5837], ["Si", 0.6629, 0.3671, 0.047], ["Ti", 0.625, 0.7566, 0.8954], ["Si", 0.3008, 0.1052, 0.3534], ["Ti", 0.0553, 0.0758, 0.9064], ["Ti", 0.1526, 0.6167, 0.7612], ["O", 0.2106, 0.7698, 0.7163], ["O", 0.9819, 0.1591, 0.4964], ["Ti", 0.3938, 0.813, 0.7544], ["O", 0.1925, 0.9421, 0.11], ["O", 0.5913, 0.5353, 0.5989], ["O", 0.0433, 0.1508, 0.7726], ["O", 0.8003, 0.6215, 0.5599], ["O", 0.6733, 0.5275, 0.3959], ["O", 0.7476, 0.954, 0.5722], ["O", 0.1801, 0.0315, 0.3651], ["Si", 0.8952, 0.83, 0.9756], ["O", 0.1552, 0.7094, 0.107], ["O", 0.1551, 0.2909, 0.6227], ["N", 0.0013, 0.9599, 0.6474], ["O", 0.0413, 0.5113, 0.0989], ["Ti", 0.2824, 0.3614, 0.0076], ["Ti", 0.8647, 0.9367, 0.2357], ["Ti", 0.5805, 0.0879, 0.0165], ["O", 0.5734, 0.6047, 0.8703], ["O", 0.4208, 0.8793, 0.5749], ["O", 0.1192, 0.8309, 0.4798], ["O", 0.4127, 0.6748, 0.6553], ["O", 0.8838, 0.751, 0.7187], ["O", 0.3695, 0.9771, 0.7592], ["Ti", 0.7896, 0.1504, 0.9086], ["O", 0.9485, 0.4051, 0.9223], ["Ti", 0.6176, 0.3794, 0.3516], ["O", 0.3667, 0.1826, 0.6866], ["O", 0.7775, 0.8024, 0.8973], ["O", 0.4798, 0.4296, 0.2996], ["N", 0.2331, 0.5003, 0.6888], ["O", 0.5766, 0.0008, 0.3854], ["Ti", 0.4879, 0.4701, 0.8723], ["Si", 0.5202, 0.4102, 0.5955], ["N", 0.4199, 0.9927, 0.0052], ["Ti", 0.2966, 0.3331, 0.6985], ["Ti", 0.3607, 0.1206, 0.8484], ["Si", 0.8203, 0.4201, 0.8652], ["O", 0.7755, 0.2898, 0.8223], ["O", 0.7394, 0.456, 0.9664], ["O", 0.2927, 0.2844, 0.8458], ["Ti", 0.8639, 0.2597, 0.4878], ["Ti", 0.3087, 0.0564, 0.0892], ["O", 0.006, 0.9021, 0.2913], ["Ti", 0.135, 0.8851, 0.6203], ["O", 0.5303, 0.3867, 0.0041], ["N", 0.0206, 0.5779, 0.6706], ["O", 0.561, 0.8008, 0.0235], ["Ti", 0.0827, 0.4483, 0.5868], ["Si", 0.6687, 0.608, 0.5067], ["O", 0.3542, 0.2273, 0.0822], ["O", 0.3474, 0.4908, 0.9148], ["Si", 0.2334, 0.813, 0.1609], ["O", 0.1641, 0.5164, 0.4742], ["O", 0.5797, 0.3324, 0.5042], ["O", 0.124, 0.6044, 0.9102], ["Ti", 0.3869, 0.3159, 0.2302], ["Si", 0.4273, 0.8396, 0.0166], ["Ti", 0.4208, 0.0499, 0.6116], ["Si", 0.0115, 0.3828, 0.047], ["Si", 0.8792, 0.6153, 0.6777], ["Si", 0.1311, 0.8953, 0.3565], ["O", 0.5344, 0.2214, 0.2841], ["O", 0.9507, 0.7026, 0.0029], ["O", 0.8172, 0.5225, 0.7667], ["O", 0.7794, 0.2848, 0.3518], ["Si", 0.5228, 0.0761, 0.274], ["O", 0.2178, 0.0885, 0.9366], ["N", 0.5981, 0.7427, 0.4951], ["Ti", 0.8895, 0.9084, 0.7445], ["O", 0.499, 0.1725, 0.8938], ["N", 0.3773, 0.0497, 0.2481], ["O", 0.3706, 0.6752, 0.4511], ["O", 0.2802, 0.2459, 0.3205], ["Si", 0.7132, 0.0713, 0.6402], ["O", 0.3114, 0.4291, 0.1403], ["O", 0.2018, 0.0329, 0.6051], ["O", 0.5745, 0.0751, 0.6451], ["O", 0.8427, 0.0941, 0.2323], ["Ti", 0.6728, 0.8898, 0.4438], ["O", 0.3656, 0.7925, 0.13], ["O", 0.596, 0.0407, 0.1685], ["Ti", 0.3026, 0.5592, 0.5414], ["O", 0.3801, 0.1024, 0.4707], ["O", 0.9366, 0.3904, 0.5417], ["O", 0.9333, 0.1418, 0.9727], ["O", 0.7693, 0.8614, 0.3369], ["O", 0.8605, 0.8867, 0.0922], ["N", 0.9767, 0.9223, 0.8887]]}, "run_times": ["r²SCAN and HSE06 on the channel's crystal in our DFT code (8 atoms): 8 s on 16 vCPUs (Intel Xeon).", "melt, quench and vibrations of the glass with PET-MAD, 6 runs (110 atoms): 905 to 2,408 s each on 4 vCPUs (AMD EPYC, Intel Xeon).", "r²SCAN relaxation of the glass in our DFT code, 6 runs (110 atoms): 207 to 624 s each on 16 vCPUs (AMD EPYC, Intel Xeon).", "levels of the glass in our DFT code, once with HSE06 and twice with dielectric-dependent PBE0, 6 runs (110 atoms): 294 to 1,551 s each on 16 vCPUs (AMD EPYC, Intel Xeon).", "melt and quench of the insulator on the channel with PET-MAD, 10 runs (281 atoms): 583 to 1,686 s each on 16 vCPUs (AMD EPYC, Intel Xeon).", "r²SCAN relaxation of the stack in our DFT code, 10 runs (377 atoms): 145 to 398 s each on 16 vCPUs (AMD EPYC, Intel Xeon)."]}